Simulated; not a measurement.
{"formula": "Hf0.375Zr0.625O2", "space_group": "Pbca", "property": "random alloy", "of": {"alloy": "Hf1-xZrxO2", "x": 0.625}, "method": {"name": "r²SCAN on a special quasirandom cell of 120 atoms, at 0 K and without the entropy of mixing; the gap is HSE06's without spin–orbit coupling, self-consistent on one k-point, plus what a dense mesh adds in the end members, and with degenerate band edges averaged", "program": "The DFT code, and icet 4.0 for the arrangement", "known_error": "In our tests on crystals other than halides to which it gave 4 to 6 eV, HSE06 missed 14 measured band gaps by 0.4 eV on average, nearly always too narrow, and 28 edges of absorption by as much, either way; in 15 alloys, mostly of tetrahedral semiconductors, its bowing was 0.2 eV off on average."}, "notes": ["A point with no name holds a band edge of an end member, and in the alloy may lie on a valley's slope.", "The distances are means over each shared site's 7 nearest atoms.", "The formation energy is relative to hcp Hf, ω-Zr (lower in r²SCAN than its usual form) and O₂ molecules.", "Our list of phases has no other structure of this formula, so none was compared.", "Coordinates of k are in the reciprocal axes of the conventional cell."], "structure": {"cell": {"a": 5.086, "b": 10.062, "c": 5.255}, "sites": [[{"Hf": 0.375, "Zr": 0.625}, "8c", 0.2464, 0.1155, 0.0345], ["O", "8c", 0.0022, 0.0225, 0.7387], ["O", "8c", 0.1276, 0.7103, 0.3742]], "relaxed_in": "r²SCAN", "starting_structure": "one between the relaxed HfO2 and ZrO2, both begun in the structure of HfO2, which is a measured one from the Crystallography Open Database"}, "values": {"band_gap_eV": 5.52, "band_gap_with_spin_orbit_eV": 5.52, "gap_type": "indirect", "valence_top_at": "Γ", "conduction_bottom_at": "near k = (0.36, 0, 0.19)", "least_direct_gap_eV": 5.7, "gaps_to_the_conduction_edge_at_other_points_eV": {"near k = (0.37, 0, 0)": 5.54}, "bowing_at_this_x_eV": 0.33, "end_members_gaps_in_this_structure_eV": {"HfO2": 5.97, "ZrO2": 5.38}, "mixing_energy_meV_per_atom": 0.4, "interaction_parameter_eV_per_shared_site": 0.005, "formation_energy_eV_per_atom": -3.75, "density_g_per_cm3": 7.7, "volume_Å3_per_atom": 11.2, "volume_above_vegards_law_percent": 0.0, "mean_nearest_neighbour_distances_Å": {"Hf–O": 2.15, "Zr–O": 2.16}}, "ground_state": {"method": "r²SCAN", "program": "dft", "energy_above_hull_meV_per_atom": 15}, "notes_on_the_results": {"notes": ["Among measured and predicted phases the hull is of ZrO2 (P2_1/c) and HfO2 (P2_1/c), and lies 15 meV per atom below the end members in this structure, from which the mixing energy is taken.", "The structure is the supercell's average, in HfO2's symmetry, and the atoms lie up to 0.02 Å from its sites. A learned potential took the relaxation's first steps, and DFT finished it."]}, "run_times": {"this_property": ["r²SCAN single point, 7 runs (24 atoms): from 9 s (24 k-points) to 52 s (144 k-points) on 4 vCPUs, summing to 2.7 min.", "r²SCAN relaxation (24 atoms, 48 k-points, 5 steps): 20 s on 4 vCPUs (Intel Xeon 6975P-C).", "r²SCAN relaxation, 2 runs (5 steps): 6 s (24 atoms, 48 k-points) and 1.8 min (120 atoms, 2×2×2 k-mesh) on 16 vCPUs (AMD EPYC).", "r²SCAN single point with band energies, 5 runs (24 atoms): from 7 s (5 k-points, bands at 3 k-points) to 40 s (48 k-points, bands at 76 k-points) on 4 vCPUs, summing to 79 s.", "r²SCAN single point with band energies, 3 runs: from 11 s (24 atoms, 48 k-points, bands at 38 k-points) to 39 s (120 atoms, 1 k-point, bands at 4 k-points) on 16 vCPUs, summing to 61 s.", "r²SCAN+SOC single point with band energies (24 atoms, 24 k-points, bands at 15 k-points): 31 s on 16 vCPUs (AMD EPYC).", "r²SCAN+SOC single point with band energies, 2 runs (24 atoms, 5 k-points, bands at 3 k-points): 19 to 22 s each on 4 vCPUs (AMD EPYC).", "The learned potential PET-MAD, first guess at the structure, which DFT may not use (24 atoms): 18 s on 4 vCPUs (AMD EPYC).", "The learned potential PET-MAD, relaxations of the shaken end members, with the choice of their supercell (120 atoms): 36 s on 4 vCPUs (AMD EPYC).", "HSE06 single point with band energies, 4 runs (24 atoms, bands at 3 k-points): from 23 s (18 k-points) to 45 s (5 k-points) on 16 vCPUs (AMD EPYC), summing to 2.1 min.", "icet and the learned potential PET-MAD, search for a special quasirandom structure, and its relaxation to start DFT from (120 atoms): 28 s on 4 vCPUs (AMD EPYC).", "HSE06 single point with unfolded bands (120 atoms, 1 k-point, bands at 3 k-points): 39 min on 16 vCPUs (AMD EPYC).", "Together these used 12 vCPU-hours.", "Of these, the runs added for a random alloy's supercell (methods run: r²SCAN, a learned potential, HSE06, r²SCAN+SOC) used 12 vCPU-hours.", "A calculation may also rest on runs that weren't added for it.", "Its runs, timed or not, include those on its pure end members."]}}